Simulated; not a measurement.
{"formula": "CaSn2P2", "space_group": "P6_3/mmc", "property": "electronic permittivity and Born charges", "method": {"name": "HSE06 perturbation theory, with the ions held, on the structure from r²SCAN+rVV10", "program": "dft", "known_error": "In our tests of HSE06 on 19 crystals without moments, the electronic permittivity was typically 2% from the measured one, and at worst 35% too low."}, "notes": ["The indices and the reflectance, at normal incidence, hold well below the gap and above the vibrations, and the polarisability is by Clausius and Mossotti's relation. A single permittivity is a mean over directions, and the single index and the reflectance follow from the mean electronic permittivity. The principal indices are listed lowest first, and the birefringence is their spread.", "Tensors have x along a and y in the plane of a and b, and a Born tensor is that of the atom at its site's listed position, with a row for each direction of the field.", "The structure's stability wasn't tested in HSE06.", "The values leave out spin–orbit coupling."], "caution": "Some of these results are doubtful; see the notes after them.", "structure": {"cell": {"a": 3.918, "c": 21.569}, "sites": [["Ca", "2a", 0, 0, 0], ["Sn", "4f", "1/3", "2/3", 0.1502], ["P", "4f", "1/3", "2/3", 0.5846]], "relaxed_in": "r²SCAN+rVV10", "starting_structure": "a calculated one, made by putting other elements into a structure from the Materials Project or the Crystallography Open Database and relaxing it with the learned potential PET-OMat"}, "values": {"electronic_permittivity": 8.91, "refractive_index": 2.99, "principal_refractive_indices": [2.569, 3.173, 3.173], "birefringence": 0.604, "reflectance_below_the_gap": 0.248, "electronic_polarisability_Å3_per_formula_unit": 24.8, "electronic_permittivity_tensor": [[10.1, 0, 0], [0, 10.1, 0], [0, 0, 6.6]], "born_charges_e": [{"site": "Ca", "mean": 2.21, "tensor": [[2.19, 0, 0], [0, 2.19, 0], [0, 0, 2.25]]}, {"site": "Sn", "mean": 1.82, "tensor": [[2.31, 0, 0], [0, 2.31, 0], [0, 0, 0.85]]}, {"site": "P", "mean": -2.93, "tensor": [[-3.4, 0, 0], [0, -3.4, 0], [0, 0, -1.98]]}]}, "ground_state": {"method": "r²SCAN+rVV10", "program": "dft", "energy_above_hull_meV_per_atom": 58, "magnetic_order": "none"}, "notes_on_the_results": {"notes": ["Where the gap without exact exchange is narrow or closed, as it is here, HSE06's electronic permittivity can be far off.", "The remaining notes are on the crystal's structure and ground state.", "The crystal lies 58 meV per atom above another structure of this formula, one from Alexandria in space group R-3m.", "At its size, the gap in r²SCAN+rVV10 is typically 20 to 40% too narrow, by our tests, and can be under half the real one."]}, "run_times": {"this_property": ["HSE06 single point (10 atoms, 36 k-points): 10 s on 16 vCPUs (AMD EPYC).", "HSE06 DFPT permittivity and Born charges with their ground state (10 atoms, 36 k-points, 288-point k-mesh for the field's response in a reduced basis, 1,296-point k-mesh for the sum of the electric susceptibility, 9-point k-mesh for the exact exchange in that response): 17 min on 32 vCPUs (Intel Xeon).", "Together these used 9.0 vCPU-hours."]}}